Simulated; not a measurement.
{"formula": "Yb2Fe3Si5", "space_group": "P4/mnc", "property": "electric field gradients and quadrupole couplings", "method": {"name": "r²SCAN", "program": "dft", "known_error": "In our tests on 74 crystals, none a known magnet or with a U, 83 quadrupole couplings lay typically 10% from the measured ones, but small ones can be far off, and in four salts with nearly degenerate d orbitals Fe's Mössbauer splittings were mostly 1.6 to 3 times too large."}, "notes": ["The gradients are for atoms at rest. Vzz is the tensor's principal value of largest size. A site's number counts its element's sites in the structure's order.", "Spin–orbit coupling is left out, which can move the gradients at and beside Yb. In our tests it moved some heavy elements' by next to nothing, and Bi's in Bi₂Se₃ by over half.", "The remaining notes are on the crystal's structure and ground state.", "r²SCAN binds trivalent Yb too weakly, by about 0.6 eV for each Yb atom beyond its usual error, and divalent YbCl₂ by 0.4, in our tests against measurement. It also puts Yb's filled 4f levels too high, which narrows the gap of a compound of divalent Yb or closes it.", "r²SCAN can give a metal moments that are too large, or that the real one lacks, and can choose the wrong order."], "caution": "Some of these results are doubtful; see the notes after them.", "values": {"sites": {"Yb": {"Vzz_1e21_V_per_m2": null}, "Fe1": {"Vzz_1e21_V_per_m2": -3.37, "asymmetry": 0.58, "Vzz_axis": "at right angles to c"}, "Fe2": {"Vzz_1e21_V_per_m2": 1.79, "asymmetry": 0.28, "Vzz_axis": "at right angles to c"}, "Si1": {"Vzz_1e21_V_per_m2": 3.41, "asymmetry": 0.09}, "Si2": {"Vzz_1e21_V_per_m2": -3.84, "asymmetry": 0.91}, "Si3": {"Vzz_1e21_V_per_m2": -4.25, "asymmetry": 0.2}}}, "structure": {"cell": {"a": 10.376, "c": 5.346}, "sites": [["Yb", "8h", 0.07, 0.2349, 0], ["Fe", "4d", 0, 0.5, 0.25], ["Fe", "8h", 0.3551, 0.6211, 0], ["Si", "4e", 0, 0, 0.2613], ["Si", "8g", 0.1787, 0.6787, 0.25], ["Si", "8h", 0.1861, 0.4756, 0]], "relaxed_in": "r²SCAN", "starting_structure": "a calculated one from the Materials Project"}, "ground_state": {"method": "r²SCAN", "program": "dft", "energy_above_hull_meV_per_atom": 0, "magnetic_order": "ferrimagnetic", "kind_of_order_is_decided_in_this_method": false}, "notes_on_the_results": {"notes": ["In 10²¹ V/m², Vzz comes out as +10.8 (asymmetry 0.14) at Yb. That isn't given as a value, since the f shell may be partly filled, and this calculation can't be relied on for which of its orbitals are filled.", "By Löwdin's projections, Fe1's d orbitals hold 6.90 electrons, and dxy + dx²−y² − (dxz + dyz)/2 − dz² is −0.11, with z along the axis of Vzz; Fe2's d orbitals hold 7.10 electrons, and dxy + dx²−y² − (dxz + dyz)/2 − dz² is +0.08, with z along the axis of Vzz. These counts move charge from anions to cations, so they compare only between sites with like neighbours, and to about 0.03 electron. A positive imbalance makes Vzz more positive, but uneven p orbitals, which aren't counted, often outweigh it.", "At Si1, Si2 and Si3, a coarser mesh of k-points may change the gradient by up to a quarter, or by 0.04 × 10²¹ V/m² where it is small.", "The gradients are those of the magnetic state, whose order, uneven filling of the orbitals or slight distortion can give a site a gradient or an asymmetry that the structure's symmetry forbids. Where it makes a site's atoms differ, the largest is given. Vzz runs from −3.37 to −2.89 at Fe1, from +1.25 to +1.79 at Fe2, from +10.3 to +10.8 at Yb and from −4.25 to −4.12 at Si3.", "Where the asymmetry is near 1, Vzz's sign and axis say little.", "The remaining notes are on the crystal's structure and ground state.", "The magnetic order is undecided, since the lowest states are too close to rank with confidence.", "In its magnetic order, a distortion shifts atoms by up to 0.01 Å, which is averaged out in the structure that is given.", "Spin–orbit coupling takes the ground state's density of states at the Fermi level from 0.57 to 1.07 per eV per atom. So large a change may come from a sharp peak, and is then unreliable."]}, "run_times": {"this_property": ["r²SCAN single point with electric field gradients, with its SCF unconverged, 2 runs (40 atoms, spin-polarised): 20 min (90 k-points) and 37 min (180 k-points) on 16 vCPUs (Intel Xeon).", "r²SCAN single point with electric field gradients (40 atoms, 180 k-points, spin-polarised): 30 min on 32 vCPUs (Intel Xeon).", "r²SCAN single point with electric field gradients (40 atoms, 90 k-points, spin-polarised): 26 min on 16 vCPUs (Intel Xeon).", "r²SCAN single point, with its SCF unconverged (40 atoms, 192 k-points, spin-polarised): 44 min on 16 vCPUs (Intel Xeon).", "r²SCAN single point (40 atoms, 192 k-points, spin-polarised): 42 min on 32 vCPUs (Intel Xeon).", "Together these used 73 vCPU-hours."]}}